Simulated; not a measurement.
{"formula": "VFe2Pd6", "space_group": "C2/m", "property": "magnetic ground state among collinear orders", "method": {"name": "r²SCAN", "program": "dft", "known_error": "On metals of V to Ni other than oxides and halides in our tests, it told rightly whether a magnet has a net moment or is an antiferromagnet in 82 of 96, made strong magnets' net moments 14% too large on average, and gave moments to 13 of 22 that have no magnetic order. Its competing phases and elements may have used any of our builds. Put on one zero, their energies agreed within 0.13 meV per atom in nine of ten, but about one magnetic run in fifty ended in another state."}, "notes": ["The moments are spins alone, and a site's is that within a sphere whose radius is about 0.4 of its atom's shortest bond.", "A label such as Pd1 counts that element's sites, in the structure's order.", "Moments that are too large can reverse the polarisation's sign, as they do in iron.", "r²SCAN puts the magnetic metals Cr, Fe and Co too low in energy beside many of their compounds, so one that has been made can seem unstable, most of all where that element is among its competing phases.", "In our tests r²SCAN made most magnetic metals' net moments too large, a few by over half. A weak moment can be several times too large, and even a large one may not be real."], "caution": "Some of these results are doubtful; see the notes after them.", "values": {"magnetic_order": "ferrimagnetic", "kind_of_order_is_decided_in_this_method": true, "net_moment_μB_per_formula_unit": 5.28, "magnetisation_T": 0.48, "site_moments_μB": {"V": -1.92, "Fe": 3.39, "Pd1": 0.16, "Pd2": 0.2, "Pd3": 0.15}, "spin_polarisation_at_fermi_level_percent": -63, "list_of_orders": [{"order": "the ground state's order (spins opposed in all of the Fe–V pairs at 2.78 Å, all at 3.81 Å and none of the Fe–Fe pairs at 4.63 Å)", "energy_meV_per_magnetic_atom": 0}, {"order": "spins opposed in all of the Fe–V pairs at 2.78 Å, all at 3.81 Å and all of the Fe–Fe pairs at 4.63 Å", "energy_meV_per_magnetic_atom": 29}, {"order": "spins opposed in all of the Fe–V pairs at 2.78 Å, none at 3.81 Å and none of the Fe–Fe pairs at 4.63 Å", "energy_meV_per_magnetic_atom": 44}]}, "structure": {"cell": {"a": 8.563, "b": 3.895, "c": 8.111, "beta": 107.74}, "sites": [["V", "2a", 0, 0, 0], ["Fe", "4i", 0.3289, 0, 0.7716], ["Pd", "4i", -0.0001, 0, 0.678], ["Pd", "4i", 0.3325, 0, 0.4423], ["Pd", "4i", 0.3374, 0, 0.1027]], "relaxed_in": "r²SCAN", "starting_structure": "a calculated one from the Alexandria database"}, "ground_state": {"method": "r²SCAN", "program": "dft", "energy_above_hull_meV_per_atom": 41}, "notes_on_the_results": {"notes": ["By their coarse meshes of k-points, the list's energies can be several meV off.", "The polarisation is averaged over about 0.1 eV, and is negative since it favours the minority spin.", "The crystal lies 41 meV per atom above another structure of this formula, one from Alexandria in space group Fmmm.", "Spins are opposed in all of the Fe–V pairs at 2.78 Å and in all at 3.81 Å.", "This is the lowest state found from 14 collinear starts. The list's distances and energies, per V or Fe atom, are from rougher runs with fewer k-points, on the structure relaxed from parallel spins. Some spins of a parallel start turned over by themselves, so there is no relaxed parallel state to compare with. The list leaves out further states, from +54 up."]}}